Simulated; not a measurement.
{"formula": "FeNi5Zn2", "space_group": "I4/mmm", "property": "orbital make-up of the electronic states", "method": {"name": "r²SCAN, with Löwdin's projections of the states", "program": "our DFT code", "known_error": "In our tests on 61 crystals, our DFT code and VASP agreed within 0.05 eV on a centre and 1 point on a share nine times in ten, but another choice of orbitals often changes a share by 10 to 60% of itself, and typically moves a centre by 0.1 eV, or by 0.3 for an early metal's d and 0.7 for a metal's p."}, "notes": ["Our DFT code projects the states on free atoms' orbitals, made orthogonal by Löwdin's method, and our own script averages over energy, so counts and shares are approximate.", "A shell's centre is the mean energy of the middle 80% of its filled states, over all its element's atoms, and its marks are the means around their 10% and 90% points. Its count includes its share of the bonds, so a formally empty shell has one too.", "In our tests against measurement (in arXiv:1505.05245 and arXiv:2007.11150), r²SCAN put the d states of Zn and Cd 1.6 to 3.2 eV too high.", "Energies are from the Fermi level, and states are counted down to −12 eV, or −17 for Zn 3d. A shell may have gaps between its marks, so its centre is a mean and needn't be a level. Weight in a distant band can pull a mark far out, and the centre too.", "Densities of states are of both spins, and are converged to about 5%, except beside narrow peaks and in dips. Those at the Fermi level are averaged over about 0.1 eV, so beside a steep edge they take in its tail.", "The rest of the states lies in shells that aren't named, such as most elements' outer s, or in no orbital, as between the atoms. Most metals' empty p shells aren't projected on, so their neighbours' counts and shares take in part of that weight.", "The remaining notes are on the crystal's structure and ground state.", "r²SCAN puts the magnetic metals Cr, Fe and Co too low in energy beside many of their compounds, so one that has been made can seem unstable, most of all where that element is among its competing phases.", "r²SCAN can give a metal moments that are too large, or that the real one lacks, and can choose the wrong order."], "values": {"filled_shells": {"Fe 3d": {"electrons_per_atom": 6.6, "centre_eV": -3.63, "lower_mark_eV": -5.2, "upper_mark_eV": -1.2}, "Ni 3d": {"electrons_per_atom": 8.9, "centre_eV": -2.18, "lower_mark_eV": -4.0, "upper_mark_eV": -0.9}, "Zn 3d": {"electrons_per_atom": 10.0, "centre_eV": -7.58, "lower_mark_eV": -8.1, "upper_mark_eV": -6.8}}, "states_at_the_fermi_level_per_eV_per_atom": 0.36, "mean_states_per_eV_per_atom_in_ranges_from_the_fermi_level": {"−1.5 to 0 eV": 1.39, "−0.3 to 0 eV": 0.36, "0 to 0.3 eV": 0.55, "0 to 1.5 eV": 0.63}, "shares_at_the_fermi_level_percent": {"Ni 3d": 68, "Fe 3d": 8, "the rest": 23}, "states_at_the_fermi_level_per_eV_per_atom_of_its_element": {"Fe 3d": 0.24, "Ni 3d": 0.4, "Zn 3d": 0.007}}, "structure": {"cell": {"a": 3.632, "c": 13.642}, "sites": [["Fe", "2a", 0, 0, 0], ["Ni", "2b", 0, 0, 0.5], ["Ni", "8g", 0, 0.5, 0.1214], ["Zn", "4e", 0, 0, 0.2503]], "relaxed_in": "r²SCAN", "starting_structure": "a calculated one from the Alexandria database"}, "ground_state": {"method": "r²SCAN", "program": "our DFT code", "energy_above_hull_meV_per_atom": 30, "magnetic_order": "antiferromagnetic"}, "notes_on_the_results": {"notes": ["Within 1.5 eV of the Fermi level the density of states, per eV and atom and averaged over about 0.1 eV, is highest (3.09) at the lower end of that range. Within 1.5 eV of the Fermi level it is lowest (0.31) at −0.10 eV."]}, "run_times": {"this_property": ["Our DFT code, r²SCAN single point with density of states (16 atoms, 300 k-points, 1,620-point k-mesh for the density of states, spin-polarised): 80 s on 16 vCPUs (AMD EPYC)."]}}